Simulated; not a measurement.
{"series": "Permittivity and gap: Ruddlesden–Popper Srₙ₊₁TiₙO₃ₙ₊₁, as a (001) film clamped to the lattice of SrRuO₃", "what_changes": "n", "about": "These values are gathered from the members' own records, and the series may have further members that aren't given here. A pair of members is compared in the methods that have both. The methods disagree on it if two put it in opposite orders, each by more than any stated margin, and it's otherwise too close to tell if one is within that margin. Signs are counted likewise. A percentage is null where the mean size is within the margin. Agreement between methods doesn't show that they're right.", "quantities": [{"quantity": "1000 over the static permittivity normal to the film", "methods_and_checks": [{"for": ["1", "2", "3", "4"], "about": "DFT in VASP at 0 K, in small ordered cells, from structures that the learned potential PET-MAD proposed. Each functional has its own relaxations. A ferroelectric cell's permittivity is that of one frozen domain. So a dopant or strain that makes it more polar can lower it here, and yet raise it at room temperature, by bringing the Curie point nearer. No such permittivity has a check against measurements. Of the checks against measurements that bear on such cells, r²SCAN+rVV10 passed 2 and missed 3, as the members' records say."}, {"for": ["∞, the perovskite"], "about": "DFT in VASP at 0 K, in small ordered cells, from structures that the learned potential PET-MAD proposed. Each functional has its own relaxations. A ferroelectric cell's permittivity is that of one frozen domain. So a dopant or strain that makes it more polar can lower it here, and yet raise it at room temperature, by bringing the Curie point nearer. No such permittivity has a check against measurements. Of the checks against measurements that bear on such cells, r²SCAN+rVV10 passed 2 and missed 3, as the members' records say. Undoped SrTiO₃ is slightly ferroelectric here in r²SCAN+rVV10 and PBEsol, but not in the LDA, so a change that undoes this can raise its permittivity. The real crystal isn't polar even when cold, because of its ions' quantum motion, which is left out here."}], "members": [{"member": "1", "r²SCAN+rVV10": 55.4, "PBEsol": 52.4, "LDA": 56.2}, {"member": "2", "r²SCAN+rVV10": 37.3, "PBEsol": 35.1, "LDA": 38.2}, {"member": "3", "note": "By formal charges, its ions' shifts give a polarisation in µC/cm² of 0 in r²SCAN+rVV10, 2 in PBEsol and 0 in the LDA. Its own record lists a doubt.", "r²SCAN+rVV10": 27.7, "PBEsol": 26.0, "LDA": 29.2}, {"member": "4", "note": "By formal charges, its ions' shifts give a polarisation in µC/cm² of 3.3 in r²SCAN+rVV10, 6.4 in PBEsol and 0 in the LDA. Its own record lists a doubt.", "r²SCAN+rVV10": 21.9, "PBEsol": 20.7, "LDA": 23.5}, {"member": "∞, the perovskite", "note": "By formal charges, its ions' shifts give a polarisation in µC/cm² of 11 in r²SCAN+rVV10, 14.2 in PBEsol and 6 in the LDA. Its own record lists a doubt.", "r²SCAN+rVV10": 1.4, "PBEsol": 3.9, "LDA": 2.1}], "agreement": {"margin": 0.6, "all methods": {"on_each_member's_sign": {"agree": 5, "disagree": 0}, "on_each_pair's_order": {"agree": 10, "disagree": 0}}, "PBEsol against r²SCAN+rVV10": {"on_each_member's_sign": {"agree": 5, "disagree": 0}, "on_each_pair's_order": {"agree": 10, "disagree": 0}, "mean_difference": -1.12, "mean_absolute_difference_as_percent_of_the_mean_size": 7.4, "mean_absolute_difference_in_changes_between_members_as_percent_of_their_mean_size": 9.7}, "LDA against r²SCAN+rVV10": {"on_each_member's_sign": {"agree": 5, "disagree": 0}, "on_each_pair's_order": {"agree": 10, "disagree": 0}, "mean_difference": 1.1, "mean_absolute_difference_as_percent_of_the_mean_size": 3.8, "mean_absolute_difference_in_changes_between_members_as_percent_of_their_mean_size": 2.0}}}, {"quantity": "1000 over the mean static permittivity", "methods_and_checks": [{"for": ["1", "2", "3", "4"], "about": "DFT in VASP at 0 K, in small ordered cells, from structures that the learned potential PET-MAD proposed. Each functional has its own relaxations. A ferroelectric cell's permittivity is that of one frozen domain. So a dopant or strain that makes it more polar can lower it here, and yet raise it at room temperature, by bringing the Curie point nearer. No such permittivity has a check against measurements. Of the checks against measurements that bear on such cells, r²SCAN+rVV10 passed 2 and missed 3, as the members' records say."}, {"for": ["∞, the perovskite"], "about": "DFT in VASP at 0 K, in small ordered cells, from structures that the learned potential PET-MAD proposed. Each functional has its own relaxations. A ferroelectric cell's permittivity is that of one frozen domain. So a dopant or strain that makes it more polar can lower it here, and yet raise it at room temperature, by bringing the Curie point nearer. No such permittivity has a check against measurements. Of the checks against measurements that bear on such cells, r²SCAN+rVV10 passed 2 and missed 3, as the members' records say. Undoped SrTiO₃ is slightly ferroelectric here in r²SCAN+rVV10 and PBEsol, but not in the LDA, so a change that undoes this can raise its permittivity. The real crystal isn't polar even when cold, because of its ions' quantum motion, which is left out here."}], "members": [{"member": "1", "r²SCAN+rVV10": 12.3, "PBEsol": 9.9, "LDA": 14.1}, {"member": "2", "r²SCAN+rVV10": 6.2, "PBEsol": 4.5, "LDA": 8.6}, {"member": "3", "note": "By formal charges, its ions' shifts give a polarisation in µC/cm² of 0 in r²SCAN+rVV10, 2 in PBEsol and 0 in the LDA. In PBEsol a direction is too flat to resolve, so the value may be as low as 0. Its own record lists a doubt.", "r²SCAN+rVV10": 1.8, "PBEsol": 0.3, "LDA": 4.1}, {"member": "4", "note": "By formal charges, its ions' shifts give a polarisation in µC/cm² of 3.3 in r²SCAN+rVV10, 6.4 in PBEsol and 0 in the LDA. Its own record lists a doubt.", "r²SCAN+rVV10": 1.4, "PBEsol": 3.8, "LDA": 2.8}, {"member": "∞, the perovskite", "note": "By formal charges, its ions' shifts give a polarisation in µC/cm² of 11 in r²SCAN+rVV10, 14.2 in PBEsol and 6 in the LDA. In r²SCAN+rVV10 and the LDA a direction is too flat to resolve, so the value may be as low as 0. Its own record lists a doubt.", "r²SCAN+rVV10": 2.0, "PBEsol": 3.5, "LDA": 2.2}], "agreement": {"margin": 0.3, "all methods": {"on_each_member's_sign": {"agree": 4, "disagree": 0, "too_close_to_tell": 1}, "on_each_pair's_order": {"agree": 7, "disagree": 3}}, "PBEsol against r²SCAN+rVV10": {"on_each_member's_sign": {"agree": 4, "disagree": 0, "too_close_to_tell": 1}, "on_each_pair's_order": {"agree": 7, "disagree": 1, "too_close_to_tell": 2}, "mean_difference": -0.34, "mean_absolute_difference_as_percent_of_the_mean_size": 40.1, "mean_absolute_difference_in_changes_between_members_as_percent_of_their_mean_size": 48.9}, "LDA against r²SCAN+rVV10": {"on_each_member's_sign": {"agree": 5, "disagree": 0}, "on_each_pair's_order": {"agree": 8, "disagree": 1, "too_close_to_tell": 1}, "mean_difference": 1.62, "mean_absolute_difference_as_percent_of_the_mean_size": 34.2, "mean_absolute_difference_in_changes_between_members_as_percent_of_their_mean_size": 20.2}}}, {"quantity": "the permittivity between fields of ±1 MV/cm normal to the film", "methods_and_checks": ["DFT in VASP at 0 K, in small ordered cells, from structures that the learned potential PET-MAD proposed. Each functional has its own relaxations. Of the checks against measurements that bear on such cells, r²SCAN+rVV10 passed none and missed 1, as the members' records say."], "members": [{"member": "1", "r²SCAN+rVV10": 18.0, "PBEsol": 19.1, "LDA": 17.8}, {"member": "2", "r²SCAN+rVV10": 26.8, "PBEsol": 28.6, "LDA": 26.2}, {"member": "3", "note": "Its own record lists a doubt.", "r²SCAN+rVV10": 36.1, "PBEsol": 38.4, "LDA": 34.2}, {"member": "4", "note": "Its own record lists a doubt.", "r²SCAN+rVV10": 45.4, "PBEsol": 48.8, "LDA": 42.5}, {"member": "∞, the perovskite", "note": "The field switches it in PBEsol. Its own record lists a doubt.", "r²SCAN+rVV10": 209.0, "PBEsol": 237.0, "LDA": 196.0}], "agreement": {"margin": 5.9, "all methods": {"on_each_member's_sign": {"agree": 5, "disagree": 0}, "on_each_pair's_order": {"agree": 10, "disagree": 0}}, "PBEsol against r²SCAN+rVV10": {"on_each_member's_sign": {"agree": 5, "disagree": 0}, "on_each_pair's_order": {"agree": 10, "disagree": 0}, "mean_difference": 7.32, "mean_absolute_difference_as_percent_of_the_mean_size": 10.9, "mean_absolute_difference_in_changes_between_members_as_percent_of_their_mean_size": 13.8}, "LDA against r²SCAN+rVV10": {"on_each_member's_sign": {"agree": 5, "disagree": 0}, "on_each_pair's_order": {"agree": 10, "disagree": 0}, "mean_difference": -3.72, "mean_absolute_difference_as_percent_of_the_mean_size": 5.5, "mean_absolute_difference_in_changes_between_members_as_percent_of_their_mean_size": 7.0}}}, {"quantity": "the gap, in eV", "methods_and_checks": ["DFT in VASP at 0 K, in small ordered cells, from structures that the learned potential PET-MAD proposed. Each functional has its own relaxations, but for the hybrids and any G₀W₀, which are on the r²SCAN+rVV10 structures. Of the checks against measurements that bear on such cells, HSE06 passed 1 and missed none, as the members' records say."], "members": [{"member": "1", "r²SCAN+rVV10": 2.38, "PBEsol": 1.95, "LDA": 1.95, "HSE06": 3.5, "dielectric-dependent hybrid": 3.77}, {"member": "2", "r²SCAN+rVV10": 2.32, "PBEsol": 1.9, "LDA": 1.89, "HSE06": 3.44, "dielectric-dependent hybrid": 3.57}, {"member": "3", "note": "Its own record lists a doubt.", "r²SCAN+rVV10": 2.26, "PBEsol": 1.85, "LDA": 1.85, "HSE06": 3.39, "dielectric-dependent hybrid": 3.44}, {"member": "4", "note": "Its own record lists a doubt.", "r²SCAN+rVV10": 2.22, "PBEsol": 1.84, "LDA": 1.84, "HSE06": 3.35, "dielectric-dependent hybrid": 3.37}, {"member": "∞, the perovskite", "note": "Its own record lists a doubt.", "r²SCAN+rVV10": 2.41, "PBEsol": 2.1, "LDA": 1.98, "HSE06": 3.52, "dielectric-dependent hybrid": 3.46}], "agreement": {"margin": 0.02, "all methods": {"on_each_member's_sign": {"agree": 5, "disagree": 0}, "on_each_pair's_order": {"agree": 6, "disagree": 2, "too_close_to_tell": 2}}, "PBEsol against r²SCAN+rVV10": {"on_each_member's_sign": {"agree": 5, "disagree": 0}, "on_each_pair's_order": {"agree": 9, "disagree": 0, "too_close_to_tell": 1}, "mean_difference": -0.39, "mean_absolute_difference_as_percent_of_the_mean_size": 16.8, "mean_absolute_difference_in_changes_between_members_as_percent_of_their_mean_size": 56.0}, "LDA against r²SCAN+rVV10": {"on_each_member's_sign": {"agree": 5, "disagree": 0}, "on_each_pair's_order": {"agree": 9, "disagree": 0, "too_close_to_tell": 1}, "mean_difference": -0.416, "mean_absolute_difference_as_percent_of_the_mean_size": 17.9, "mean_absolute_difference_in_changes_between_members_as_percent_of_their_mean_size": 24.0}, "HSE06 against r²SCAN+rVV10": {"on_each_member's_sign": {"agree": 5, "disagree": 0}, "on_each_pair's_order": {"agree": 9, "disagree": 0, "too_close_to_tell": 1}, "mean_difference": 1.12, "mean_absolute_difference_as_percent_of_the_mean_size": 48.4, "mean_absolute_difference_in_changes_between_members_as_percent_of_their_mean_size": 10.0}, "dielectric-dependent hybrid against r²SCAN+rVV10": {"on_each_member's_sign": {"agree": 5, "disagree": 0}, "on_each_pair's_order": {"agree": 7, "disagree": 2, "too_close_to_tell": 1}, "mean_difference": 1.2, "mean_absolute_difference_as_percent_of_the_mean_size": 51.9, "mean_absolute_difference_in_changes_between_members_as_percent_of_their_mean_size": 156.0}}}]}